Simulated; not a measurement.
{"formula": "TiRhIrIn", "space_group": "F-43m", "property": "Bader charges", "method": {"name": "r²SCAN, with Bader's analysis of the density", "program": "our DFT code", "known_error": "In our tests on over 100 crystals, our DFT code's and VASP's mean charges of an element differed by 0.01 e in the median, and by about 0.3 e at most, in perchlorates, where our DFT code's match a calculation with all the electrons."}, "notes": ["A Bader charge is not an oxidation state: in a salt it's usually smaller, and in an alloy it also counts how the atoms share the space.", "Our own script averages the atoms' charges, and gives any maximum of the density on a bond between two like atoms of a non-metal or metalloid to those atoms.", "Electrons between the atoms, as in an electride, count as an atom's unless the density has a maximum there.", "The values leave out spin–orbit coupling.", "The remaining notes are on the crystal's structure and ground state.", "The magnetic orders were compared without spin–orbit coupling, which is strong on Rh, and can change which is lowest."], "caution": "The crystal's structure or ground state is in some doubt; see the notes after the results.", "values": {"mean_charges_e": {"Ti": 1.56, "Rh": -0.79, "Ir": -1.41, "In": 0.64}, "mean_basin_volumes_Å3": {"Ti": 9.4, "Rh": 17.9, "Ir": 21.3, "In": 14.2}}, "structure": {"cell": {"a": 6.31}, "sites": [["Ti", "4a", 0, 0, 0], ["Rh", "4c", 0.25, 0.25, 0.25], ["Ir", "4d", 0.75, 0.75, 0.75], ["In", "4b", 0.5, 0.5, 0.5]], "relaxed_in": "r²SCAN", "starting_structure": "a calculated one from the Alexandria database"}, "ground_state": {"method": "r²SCAN", "program": "our DFT code", "energy_above_hull_meV_per_atom": 70, "magnetic_order": "ferromagnetic"}, "notes_on_the_results": {"notes": ["The remaining notes are on the crystal's structure and ground state.", "DFT often gives a metal weak moments that the real one lacks, so this one's may not be real."]}, "run_times": {"this_property": ["Our DFT code, r²SCAN single point with Bader charges (4 atoms, 3,456 k-points, spin-polarised): 51 s on 4 vCPUs (Intel Xeon)."]}}